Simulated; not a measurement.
{"formula": "Ni31Si12", "space_group": "P321", "property": "vacancy", "of": {"defect": "Si vacancy", "charge": 0}, "method": {"name": "r²SCAN supercell, relaxed in a fixed cell", "program": "dft", "known_error": "In 25 pure metals the vacancy's energy was 0.3 eV from the measured one on average and up to 1.1 eV off; no alloy or metallic compound was checked, and of magnetic compounds only two oxides, whose O vacancies were 0.3 and 0.9 eV too high."}, "notes": ["An element's sites are numbered in the order in which the structure lists them."], "values": {"formation_energy_with_its_atom_put_in_its_element_eV": null, "element_as": null, "change_of_net_moment_muB": null}, "structure": {"cell": {"a": 6.596, "c": 12.156}, "sites": [["Ni", "1a", 0, 0, 0], ["Ni", "2c", 0, 0, 0.4028], ["Ni", "2d", "1/3", "2/3", 0.0669], ["Ni", "2d", "1/3", "2/3", 0.573], ["Ni", "6g", 0.0335, 0.3577, 0.1949], ["Ni", "6g", 0.0364, 0.7022, 0.6979], ["Ni", "6g", 0.0604, 0.6921, 0.9036], ["Ni", "6g", 0.0792, 0.4127, 0.4047], ["Si", "2c", 0, 0, 0.207], ["Si", "2d", "1/3", "2/3", 0.2734], ["Si", "2d", "1/3", "2/3", 0.7748], ["Si", "3e", 0.3509, 0, 0], ["Si", "3f", 0.682, 0, 0.5]], "relaxed_in": "r²SCAN", "starting_structure": "a measured one from the Crystallography Open Database"}, "ground_state": {"method": "r²SCAN", "program": "dft", "energy_above_hull_meV_per_atom": 2, "magnetic_order": "none"}, "notes_on_the_results": {"notes": ["Its energy isn't settled. Of the 77 atoms over 5.0 Å away, it moves 1 by more than the 0.5 Å that is allowed. The largest such move is Ni's 0.52 Å, so the supercell may be too small for it, or the crystal unstable. In a supercell of 129 atoms that repeats every 11.4 Å, the calculation gave 2.71 eV for the vacancy on Si1, against Si (space group Fd-3m). A lone vacancy's energy in this crystal may be very different, so nothing here counts as a value. A learned potential (PET-OMat) gave DFT its first guess."]}, "run_times": {"this_property": ["Choice of a supercell: 1 s on 16 vCPUs (Intel Xeon).", "The learned potential PET-OMat, relaxations of a supercell with a vacancy (128 atoms, 5 defect positions): 86 s on 16 vCPUs (Intel Xeon).", "r²SCAN relaxation in a fixed cell, 9 runs (3×3×3 k-mesh): from 5.0 min (129 atoms, 5 steps) to 8.4 min (128 atoms, 7 steps) on 16 vCPUs (AMD EPYC), summing to 61 min.", "r²SCAN single point, 25 runs: from 26 s (43 atoms, 81 k-points) to 12 min (128 atoms, 3×3×3 k-mesh, spin-polarised) on 16 vCPUs (AMD EPYC), summing to 3.4 h.", "Together these used 70 vCPU-hours.", "Its runs, timed or not, include those on the perfect crystal, but not any shared ones behind its element's energy."]}}